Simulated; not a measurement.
{"formula": "TlRhUSe3", "space_group": "Cmcm", "property": "orbital make-up of the electronic states", "method": {"name": "r²SCAN+rVV10, with Löwdin's projections of the states", "program": "our DFT code", "known_error": "In our tests on 61 crystals, our DFT code and VASP agreed within 0.05 eV on a centre and 1 point on a share nine times in ten, but another choice of orbitals often changes a share by 10 to 60% of itself, and typically moves a centre by 0.1 eV, or by 0.3 for an early metal's d and 0.7 for a metal's p."}, "notes": ["Our DFT code projects the states on free atoms' orbitals, made orthogonal by Löwdin's method, and our own script averages over energy, so counts and shares are approximate.", "A shell's centre is the mean energy of the middle 80% of its filled states, over all its element's atoms, and its marks are the means around their 10% and 90% points. Its count includes its share of the bonds, so a formally empty shell has one too.", "Energies are from the Fermi level, and states are counted down to −12 eV, or −17 for Tl 6s, Tl 6p, U 6d and Se 4p. A shell may have gaps between its marks, so its centre is a mean and needn't be a level. Weight in a distant band can pull a mark far out, and the centre too.", "In reality the 5f states of U are much changed by spin–orbit coupling and by correlation, which are left out, so their figures are only a rough guide.", "Densities of states are of both spins, and are converged to about 5%, except beside narrow peaks and in dips. Those at the Fermi level are averaged over about 0.1 eV, so beside a steep edge they take in its tail.", "The rest of the states lies in shells that aren't named, such as most elements' outer s, or in no orbital, as between the atoms. Most metals' empty p shells aren't projected on, so their neighbours' counts and shares take in part of that weight.", "The d shell of U is wide enough to take in part of the neighbours' states, so its weight in the filled states and at the Fermi level can be too high.", "These states are calculated without spin–orbit coupling, which would split Se 4p and Tl 6p.", "The remaining notes are on the crystal's structure and ground state.", "A partly filled 5f shell has several states in r²SCAN, and a calculation can end in one that is up to 0.1 eV per atom above the lowest, with another gap and another ranking of the magnetic orders.", "The ground state's moments on uranium are the spins alone, without the orbital moments that spin–orbit coupling brings. The real moments on uranium, and their order, may be quite different, or they may vanish.", "r²SCAN puts the filled 5f levels of uranium too high and the empty ones too low, which can close a gap.", "r²SCAN+rVV10 can give a metal moments that are too large, or that the real one lacks, and can choose the wrong order."], "caution": "The crystal's structure or ground state is in some doubt; see the notes after the results.", "structure": {"cell": {"a": 3.766, "b": 15.028, "c": 10.416}, "sites": [["Tl", "4c", 0, 0.2432, 0.25], ["Rh", "4c", 0, 0.5335, 0.25], ["U", "4a", 0, 0, 0], ["Se", "4c", 0, 0.93, 0.25], ["Se", "8f", 0, 0.3651, 0.5542]], "relaxed_in": "r²SCAN+rVV10", "starting_structure": "a calculated one from the Open Quantum Materials Database"}, "values": {"filled_shells": {"Tl 6s": {"electrons_per_atom": 1.9, "centre_eV": -5.01, "lower_mark_eV": -6.8, "upper_mark_eV": -2.1}, "Tl 6p": {"electrons_per_atom": 1.0, "centre_eV": null, "lower_mark_eV": null, "upper_mark_eV": -1.5}, "Rh 4d": {"electrons_per_atom": 8.1, "centre_eV": -2.4, "lower_mark_eV": -4.6, "upper_mark_eV": -0.6}, "U 6d": {"electrons_per_atom": 2.8, "centre_eV": null, "lower_mark_eV": null, "upper_mark_eV": -0.9}, "U 5f": {"electrons_per_atom": 2.9, "centre_eV": -1.0, "lower_mark_eV": -2.9, "upper_mark_eV": -0.3}, "Se 4p": {"electrons_per_atom": 4.2, "centre_eV": -3.33, "lower_mark_eV": -5.4, "upper_mark_eV": -1.2}}, "states_at_the_fermi_level_per_eV_per_atom": 0.35, "mean_states_per_eV_per_atom_in_ranges_from_the_fermi_level": {"−1.5 to 0 eV": 0.81, "−0.3 to 0 eV": 0.36, "0 to 0.3 eV": 0.38, "0 to 1.5 eV": 0.95}, "shares_at_the_fermi_level_percent": {"U 5f": 51, "Rh 4d": 29, "Se 4p": 13, "U 6d": 4, "Tl 6p": 1, "Tl 6s": 1, "the rest": 2}, "states_at_the_fermi_level_per_eV_per_atom_of_its_element": {"Tl 6s": 0.013, "Tl 6p": 0.02, "Rh 4d": 0.6, "U 6d": 0.084, "U 5f": 1.07, "Se 4p": 0.09}}, "ground_state": {"method": "r²SCAN+rVV10", "program": "our DFT code", "energy_above_hull_meV_per_atom": 51, "magnetic_order": "antiferromagnetic", "kind_of_order_is_decided_in_this_method": false}, "notes_on_the_results": {"notes": ["Part of Tl 6p lies far down, among the s bands, which pull its lower mark down to −13.2 eV, and can pull its centre too, which comes out at −5.04 eV, so neither is given as a value.", "Part of U 6d lies far down, among the s bands, which pull its lower mark down to −12.5 eV, and can pull its centre too, which comes out at −4.03 eV, so neither is given as a value.", "Within 1.5 eV of the Fermi level the density of states, per eV and atom and averaged over about 0.1 eV, is highest (2.23) at the upper end of that range. Within 1.5 eV of the Fermi level it is lowest (0.34) at −0.05 eV.", "The remaining notes are on the crystal's structure and ground state.", "The magnetic order is undecided, since the lowest states are too close to rank with confidence."]}, "run_times": {"this_property": ["Our DFT code, r²SCAN+rVV10 single point with density of states (24 atoms, 120 k-points, 595-point k-mesh for the density of states, spin-polarised): 4.9 min on 16 vCPUs (AMD EPYC)."]}}